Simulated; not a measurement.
{"formula": "Ag3AsO4", "space_group": "R3c", "property": "Bader charges", "method": {"name": "r²SCAN, with Bader's analysis of the density", "program": "our DFT code", "known_error": "In our tests on over 100 crystals, our DFT code's and VASP's mean charges of an element differed by 0.01 e in the median, and by about 0.3 e at most, in perchlorates, where our DFT code's match a calculation with all the electrons."}, "notes": ["A Bader charge is not an oxidation state: in a salt it's usually smaller, and in an alloy it also counts how the atoms share the space.", "Our own script averages the atoms' charges, and gives any maximum of the density on a bond between two like atoms of a non-metal or metalloid to those atoms.", "The remaining notes are on the crystal's structure and ground state.", "r²SCAN puts Cu's and Ag's filled d levels too high, so such a compound's gap is typically 0.8 to 1.5 eV too narrow, and can close."], "caution": "The crystal's structure or ground state is in some doubt; see the notes after the results.", "values": {"mean_charges_e": {"Ag": 0.66, "As": 2.76, "O": -1.18}, "mean_basin_volumes_Å3": {"Ag": 18.8, "As": 7.7, "O": 12.9}}, "structure": {"cell": {"a": 8.695, "c": 10.609}, "sites": [["Ag", "18b", 0.0305, 0.2667, 0], ["As", "6a", 0, 0, 0.237], ["O", "6a", 0, 0, 0.396], ["O", "18b", 0.2123, 0.0951, 0.1814]], "relaxed_in": "r²SCAN", "starting_structure": "a calculated one from the Alexandria database"}, "ground_state": {"method": "r²SCAN", "program": "our DFT code", "energy_above_hull_meV_per_atom": 7, "magnetic_order": "none"}, "notes_on_the_results": {"notes": ["The remaining notes are on the crystal's structure and ground state.", "The crystal lies 7 meV per atom above another structure of this formula, one built by analogy with a form of Ag₃VO₄, in space group C2/c."]}, "run_times": {"this_property": ["Our DFT code, r²SCAN single point with Bader charges (16 atoms, 196 k-points): 26 s on 4 vCPUs (AMD EPYC)."]}}